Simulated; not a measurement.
{"formula": "Li2ThP2", "space_group": "P-3m1", "property": "electric field gradients and quadrupole couplings", "method": {"name": "r²SCAN", "program": "dft", "known_error": "In our tests on 74 crystals, 83 quadrupole couplings of various elements lay typically 10% from the measured ones, and within 25% four times in five, though small ones can be far off."}, "notes": ["The gradients are for atoms at rest. Vzz is the tensor's principal value of largest size. A coupling is the size of eQVzz/h, for the isotope's tabulated quadrupole moment Q (Stone, IAEA, INDC(NDS)-0833, 2021).", "Spin–orbit coupling is left out, which can move the gradients at and beside Th. In our tests it moved some heavy elements' by next to nothing, and Bi's in Bi₂Se₃ by over half.", "We haven't compared a gradient at Th with measurement, so the known error doesn't cover it.", "The remaining notes are on the crystal's structure and ground state.", "The gap in r²SCAN is typically 20 to 30% too narrow, by our tests."], "structure": {"cell": {"a": 4.207, "c": 6.779}, "sites": [["Li", "2d", "1/3", "2/3", 0.3817], ["Th", "1a", 0, 0, 0], ["P", "2d", "1/3", "2/3", 0.7632]], "relaxed_in": "r²SCAN", "starting_structure": "a calculated one from the Open Quantum Materials Database"}, "values": {"sites": {"Li": {"Vzz_1e21_V_per_m2": -0.007, "asymmetry": 0.0, "Vzz_axis": "along c (towards a neighbouring P)", "isotope": "7Li", "quadrupole_coupling_size_MHz": 0.0067, "highest_NQR_line_MHz": 0.0034}, "Th": {"Vzz_1e21_V_per_m2": 8.86, "asymmetry": 0.0, "isotope": "229Th", "quadrupole_coupling_size_MHz": 666, "highest_NQR_line_MHz": 200}, "P": {"Vzz_1e21_V_per_m2": 0.54, "asymmetry": 0.0}}}, "ground_state": {"method": "r²SCAN", "program": "dft", "energy_above_hull_meV_per_atom": 0, "magnetic_order": "none"}, "run_times": {"this_property": ["r²SCAN single point with electric field gradients (5 atoms, 450 k-points): 7 s on 4 vCPUs (Intel Xeon)."]}}